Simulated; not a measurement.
{"formula": "InAl4Sb5", "space_group": "Imm2", "property": "Seebeck coefficient against doping and temperature", "of": {"carriers": "holes"}, "method": {"name": "Boltzmann equation at a constant relaxation time, on r²SCAN's bands with spin–orbit coupling and without rVV10", "program": "The DFT code and BoltzTraP2 26.3.1", "known_error": "In our only tests with gaps over 1 eV in r²SCAN, on three oxides and TiCoSb, whose gaps reach 2.2 eV, it fell short of all 14 measured coefficients, typically by a third. Our checks add no k-points between the lines that a note describes, so a value can occasionally be off by several times what they show, above all where many bands cross near an edge, as in a supercell."}, "notes": ["Each mass is that of one parabolic band with as many holes and the same conductivity or Seebeck coefficient.", "The values without an axis are for grains of all orientations side by side.", "While one sign of carrier conducts, the coefficient depends on how the relaxation time changes with energy, and not on its length. The second set of values has scattering in proportion to the density of states, which in doped crystals missed measurements by more, nearly always falling short, and sometimes had the wrong sign.", "The highest power factor is sought among the dopings of 10¹⁷ to 10²¹ per cm³ that give the coefficient the carriers' own sign, and leave the Fermi level within 0.5 eV of the gap.", "Doping only moves the Fermi level in the static crystal's bands, which is crude at 10²¹ per cm³. Phonon drag and polarons are left out, and whether the crystal can be so doped or so heated isn't calculated.", "The remaining notes are on the crystal's structure and ground state.", "The gap in r²SCAN+rVV10 is typically 20 to 30% too narrow, by our tests.", "With spin–orbit coupling a gap in r²SCAN+rVV10 is usually too narrow, so it needn't be nearer the real one than the gap without."], "structure": {"cell": {"a": 4.401, "b": 22.021, "c": 6.23}, "sites": [["In", "2a", 0, 0, 0], ["Al", "4d", 0, 0.2021, 0.0005], ["Al", "4d", 0, 0.3975, 0.9989], ["Sb", "2b", 0, 0.5, 0.2244], ["Sb", "4d", 0, 0.1053, 0.2564], ["Sb", "4d", 0, 0.3, 0.2548]], "relaxed_in": "r²SCAN+rVV10", "starting_structure": "a calculated one, made by putting other elements into a structure from the Materials Project or the Crystallography Open Database and relaxing it with the learned potential PET-OMat"}, "values": {"net_doping_per_cm3": [1e+18, 1e+19, 1e+20, 1e+21], "seebeck_coefficient_microvolt_per_K": {"300 K": [394, 219, 93, 24], "600 K": [522, 329, 157, 49], "900 K": [578, 390, 204, 76]}, "seebeck_coefficient_with_scattering_by_density_of_states_microvolt_per_K": {"300 K": [290, 124, 49, -2], "600 K": [423, 235, 96, 5], "900 K": [496, 304, 136, 18]}, "seebeck_coefficient_by_axis_microvolt_per_K": {"a": {"300 K": [377, 203, 92, 21], "600 K": [510, 318, 151, 46], "900 K": [569, 379, 195, 71]}, "b": {"300 K": [423, 245, 95, 25], "600 K": [541, 345, 166, 52], "900 K": [591, 405, 217, 82]}, "c": {"300 K": [414, 233, 93, 26], "600 K": [531, 336, 160, 52], "900 K": [584, 396, 209, 78]}}, "conductivity_over_relaxation_time_1e18_per_ohm_m_s": {"300 K": [0.08, 0.74, 6.5, 43], "600 K": [0.067, 0.66, 6.1, 43], "900 K": [0.061, 0.6, 5.7, 42]}, "conductivity_over_relaxation_time_by_axis_1e18_per_ohm_m_s": {"a": {"300 K": [0.14, 1.2, 9.4, 51], "600 K": [0.1, 1.0, 8.8, 52], "900 K": [0.088, 0.86, 8.0, 51]}, "b": {"300 K": [0.038, 0.38, 4.0, 34], "600 K": [0.039, 0.39, 3.9, 33], "900 K": [0.038, 0.38, 3.7, 32]}, "c": {"300 K": [0.065, 0.64, 6.1, 45], "600 K": [0.061, 0.6, 5.7, 44], "900 K": [0.057, 0.56, 5.4, 42]}}, "undoped_seebeck_coefficient_microvolt_per_K": {"600 K": -139, "900 K": -136}, "undoped_seebeck_coefficient_with_scattering_by_density_of_states_microvolt_per_K": {"600 K": 467, "900 K": 320}, "undoped_seebeck_coefficient_by_axis_microvolt_per_K": {"a": {"600 K": 68, "900 K": -24}, "b": {"600 K": -384, "900 K": -276}, "c": {"600 K": -225, "900 K": -172}}, "undoped_conductivity_over_relaxation_time_1e18_per_ohm_m_s": {"600 K": 8.9e-05, "900 K": 0.0079}, "undoped_conductivity_over_relaxation_time_by_axis_1e18_per_ohm_m_s": {"a": {"600 K": 0.00011, "900 K": 0.01}, "b": {"600 K": 6.6e-05, "900 K": 0.0061}, "c": {"600 K": 8.8e-05, "900 K": 0.0078}}, "undoped_carriers_of_each_sign_per_cm3": {"600 K": 620000000000000.0, "900 K": 6e+16}, "fermi_level_below_the_valence_band_top_eV": {"300 K": [-0.04, 0.02, 0.14, 0.46], "600 K": [-0.16, -0.04, 0.11, 0.45], "900 K": [-0.31, -0.13, 0.07, 0.43]}, "conductivity_mass_in_electron_masses": {"300 K": [0.35, 0.38, 0.43, 0.65], "600 K": [0.42, 0.43, 0.46, 0.66], "900 K": [0.47, 0.47, 0.49, 0.67]}, "seebeck_mass_in_electron_masses": {"300 K": [0.46, 0.52, 0.71, 0.79], "600 K": [0.63, 0.64, 0.7, 0.83], "900 K": [0.68, 0.69, 0.72, 0.88]}, "highest_power_factor_over_relaxation_time_1e10_W_per_m_K2_s": {"300 K": 5.7, "600 K": 15, "900 K": 26}, "doping_at_that_power_factor_per_cm3": {"300 K": 9e+19, "600 K": 1e+20, "900 K": 2e+20}, "seebeck_coefficient_at_that_power_factor_microvolt_per_K": {"300 K": 100, "600 K": 139, "900 K": 143}, "gap_of_these_bands_eV": 1.15}, "ground_state": {"method": "r²SCAN+rVV10", "program": "dft", "energy_above_hull_meV_per_atom": 3, "magnetic_order": "none"}, "notes_on_the_results": {"notes": ["The bands have a gap of 1.15 eV, against a gap of 1.32 eV without spin–orbit coupling.", "Within 0.3 eV of their top, the valence bands have maxima at Γ (one valley) and at Γ (one valley, 0.07 eV lower).", "The sums count the calculated bands' states within 1.2 eV of the band edges, with BoltzTraP2's limit on the Fermi function's argument (fd._FD_XMAX) set to 60. For the second set, our script finds the mean squared velocity at each energy in bins of 0.005 meV, on up to eight randomly shifted k-meshes.", "BoltzTraP2 interpolated the bands from 1,521 k-points that symmetry leaves distinct, and misses further points near the edges by about 1 meV. The crystal's lattice planes lie up to 11.0 Å apart, so each k-point near a band edge was put on a line of 16 across the zone, at right angles to those planes. As a check, the sums were repeated with lines of half as many, and with a Fourier series that is smoother from one line to the next, each time with other random shifts. That changes the given tables of Seebeck coefficients and conductivities by 1% or less, with a coefficient's size taken as at least 86 μV/K and at most 500.", "The undoped values hang on the gap, and the coefficient above all on the assumption that electrons and holes have the same relaxation time. At 600 and 900 K the two sets disagree even in its sign, so the bands alone don't settle it. At 600 and 900 K they hold only for a perfect crystal, since a real one's defects can outnumber so few carriers. At 300 K so few carriers cross the gap that they aren't given."]}, "run_times": {"this_property": ["r²SCAN single point, 2 runs (10 atoms): 10 s (25 k-points) and 25 s (120 k-points) on 4 vCPUs (Intel Xeon).", "r²SCAN single point with band energies, 4 runs (10 atoms, 25 k-points): from 6 s (bands at 7 k-points) to 62 s (bands at 63 k-points) on 4 vCPUs, summing to 1.7 min.", "r²SCAN+SOC single point with band energies (10 atoms, 25 k-points, bands at 32 k-points): 72 s on 4 vCPUs (Intel Xeon 6975P-C).", "r²SCAN+SOC single point with band energies, 7 runs (10 atoms, 25 k-points): from 49 s (bands at 133 k-points) to 4.5 min (bands at 215 k-points) on 16 vCPUs (Intel Xeon), summing to 20 min.", "r²SCAN+SOC single point with band energies (10 atoms, 25 k-points, bands at 74 k-points): 4 s on one H100 GPU.", "BoltzTraP2, band interpolation and Boltzmann transport, 3 runs (10 atoms, 22 bands): from 33 s (907 irreducible k-points) to 56 s (1,521 irreducible k-points) on 4 vCPUs (Intel Xeon), summing to 2.2 min.", "BoltzTraP2, band interpolation and search for valleys (10 atoms, 22 bands, 453 irreducible k-points): 10 s on 4 vCPUs (AMD EPYC).", "Together these used 5.6 vCPU-hours and 4 s of an H100."]}}